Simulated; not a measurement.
{"formula": "Nb2WMn", "space_group": "P4/mmm", "property": "plasma frequency and Fermi velocity", "method": {"name": "r²SCAN", "program": "The DFT code and BoltzTraP2 26.3.1", "known_error": "In our tests on 28 metals, its plasma frequencies missed the measured ones by 13% in the median and were mostly too high, most of all in the magnets Fe and FeSn, at 1.7 and 2.6 times the measured."}, "notes": ["BoltzTraP2 interpolated the bands from 1008 irreducible k-points. The sums over the Fermi surface are at 300 K, without spin–orbit coupling. The plasma frequency is Drude's, unscreened. All electrons are taken to have one mean free path λ, which isn't calculated. Correlations that make electrons heavier are left out.", "These are the figures of the magnetic order that is given, and can change much with that order.", "The remaining notes are on the crystal's structure and ground state.", "r²SCAN can give a metal moments that are too large, or that the real one lacks, and can choose the wrong order."], "values": {"plasma_frequency_eV": 5.43, "rms_fermi_velocity_1e5_m_per_s": 5.63, "resistivity_times_mean_free_path_1e-16_ohm_m2": 10.2, "lowest_plasma_frequency_eV": 5.08, "highest_plasma_frequency_eV": 6.07, "resistivity_times_mean_free_path_along_best_axis_1e-16_ohm_m2": 8.38, "resistivity_times_mean_free_path_along_worst_axis_1e-16_ohm_m2": 11.5}, "structure": {"cell": {"a": 4.506, "c": 3.189}, "sites": [["Nb", "2e", 0, 0.5, 0.5], ["W", "1a", 0, 0, 0], ["Mn", "1c", 0.5, 0.5, 0]], "relaxed_in": "r²SCAN", "starting_structure": "a calculated one from the Alexandria database"}, "ground_state": {"method": "r²SCAN", "program": "dft", "energy_above_hull_meV_per_atom": 80, "magnetic_order": "antiferromagnetic"}, "notes_on_the_results": {"notes": ["The plasma frequency is 5.08 eV in the ab plane and 6.07 along c, with a root mean square of 5.43. On their own k-mesh, these sums have 0.58 states per eV and atom at the Fermi level.", "The resistivity times λ is 11.5 × 10⁻¹⁶ Ω m² in the ab plane and 8.38 along c, with a harmonic mean of 10.2."]}, "run_times": {"this_property": ["r²SCAN single point with band energies, 8 runs (8 atoms, 640 k-points, spin-polarised): from 12 s (bands at 320 k-points) to 41 s (bands at 504 k-points) on 16 vCPUs, summing to 2.6 min.", "BoltzTraP2, band interpolation and Boltzmann transport, 4 runs (8 atoms, 16 bands): from 9 s (168 irreducible k-points) to 14 s (1,008 irreducible k-points) on 4 vCPUs (AMD EPYC), summing to 46 s.", "Together these used 45 vCPU-minutes."]}}